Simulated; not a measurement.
{"formula": "Sr3Pd4As4", "space_group": "Pmmm", "property": "plasma frequency and Fermi velocity", "method": {"name": "r²SCAN", "program": "The DFT code and BoltzTraP2 26.3.1", "known_error": "In our tests on 28 metals, its plasma frequencies missed the measured ones by 13% in the median and were mostly too high, most of all in the magnets Fe and FeSn, at 1.7 and 2.6 times the measured."}, "notes": ["BoltzTraP2 interpolated the bands from 384 irreducible k-points. The sums over the Fermi surface are at 300 K, without spin–orbit coupling. The plasma frequency is Drude's, unscreened. All electrons are taken to have one mean free path λ, which isn't calculated. Correlations that make electrons heavier are left out."], "structure": {"cell": {"a": 4.318, "b": 4.348, "c": 12.697}, "sites": [["Sr", "1a", 0, 0, 0], ["Sr", "2r", 0, 0.5, 0.2988], ["Pd", "1c", 0, 0, 0.5], ["Pd", "1h", 0.5, 0.5, 0.5], ["Pd", "2s", 0.5, 0, 0.1903], ["As", "2s", 0.5, 0, 0.3859], ["As", "2t", 0.5, 0.5, 0.1008]], "relaxed_in": "r²SCAN", "starting_structure": "a calculated one from the Open Quantum Materials Database"}, "values": {"plasma_frequency_eV": 3.23, "rms_fermi_velocity_1e5_m_per_s": 5.49, "resistivity_times_mean_free_path_1e-16_ohm_m2": 27.2, "lowest_plasma_frequency_eV": 2.69, "highest_plasma_frequency_eV": 3.87, "resistivity_times_mean_free_path_along_best_axis_1e-16_ohm_m2": 19.8, "resistivity_times_mean_free_path_along_worst_axis_1e-16_ohm_m2": 35.5}, "ground_state": {"method": "r²SCAN", "program": "dft", "energy_above_hull_meV_per_atom": 0, "magnetic_order": "none"}, "notes_on_the_results": {"notes": ["The plasma frequency is 3.87 eV along b, 3.00 along c and 2.69 along a, with a root mean square of 3.23. On their own k-mesh, these sums have 0.29 states per eV and atom at the Fermi level.", "The resistivity times λ is 19.8 × 10⁻¹⁶ Ω m² along b, 31.7 along c and 35.5 along a, with a harmonic mean of 27.2."]}, "run_times": {"this_property": ["r²SCAN single point with band energies, 5 runs (11 atoms, 196 k-points): from 12 s (bands at 70 k-points) to 27 s (bands at 320 k-points) on 16 vCPUs, summing to 1.7 min.", "BoltzTraP2, band interpolation and Boltzmann transport, 3 runs (11 atoms): from 3 s (4 bands, 70 irreducible k-points) to 4 s (6 bands, 384 irreducible k-points) on 4 vCPUs (AMD EPYC), summing to 11 s.", "Together these used 27 vCPU-minutes."]}}